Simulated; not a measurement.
{"formula": "La2Pd6Al", "space_group": "R-3m", "property": "optical response and colour of a metal", "method": {"name": "r²SCAN", "program": "dft", "known_error": "In our tests on 21 metals, its reflectance near 633 nm missed the measured one by 4 percentage points in the median, but by 19 to 28 in copper, TiN and AuAl₂, and in an earlier test by 38 in VN."}, "notes": ["The spectrum is that of independent particles, without local fields or spin–orbit coupling. The free electrons' damping isn't calculated, but taken as 0.1 eV. The transitions between bands are smeared by 0.1 eV, and their lifetimes, which would smooth peaks and dips, are left out.", "A reflectance is a flat surface's at normal incidence, and the colour is that of its mirror reflection in daylight. They and ε are means over polarisations. The film is free-standing and has that mean ε, and the sunlight is AM1.5G. The sphere is far smaller than the wavelength, and a value for a range is a mean over photon energy. The dip is the lowest clear local minimum from 390 to 750 nm, and its place is only rough.", "r²SCAN misplaces the f levels of La, so the transitions from or to them are unreliable.", "The lowest plasmon is taken as the first energy at which ε₁ rises through zero with an ε₂ under 2, or under 5 if that zero is sharp. The strongest peak of energy loss can lie far higher. Over 8 eV ε₁ often grazes zero, so the plasmon can be many eV wide, and another zero could have counted. Its energy hasn't been tested against measurement."], "caution": "The crystal's structure or ground state is in some doubt; see the notes after the results.", "structure": {"cell": {"a": 5.821, "c": 17.551}, "sites": [["La", "6c", 0, 0, 0.2645], ["Pd", "18h", 0.1623, 0.8377, 0.5649], ["Al", "3a", 0, 0, 0]], "relaxed_in": "r²SCAN", "starting_structure": "a guess, made by putting other elements into another crystal's structure, and relaxing or resizing it with learned potentials"}, "values": {"unscreened_plasma_energy_of_free_electrons_eV": 4.2, "least_unscreened_plasma_energy_over_polarisations_eV": 3.53, "polarisation_of_plasmon_and_onset": "along c", "lowest_plasmon_eV": 9.82, "interband_onset_eV": null, "reflectance_percent": {"450 nm": 52, "550 nm": 52, "633 nm": 46, "650 nm": 46}, "permittivity_at_633_nm": {"ε1": 8.5, "ε2": 16}, "dip_in_reflectance": {"wavelength_nm": 700, "reflectance_percent": 45}, "interband_ε2": {"0.5 eV": 24, "0.75 eV": 20, "1 eV": 18, "1.25 eV": 19, "1.5 eV": 15, "2 eV": 16, "3 eV": 15, "5 eV": 9.6}, "colour_CIELAB": {"L*": 76, "a*": -3, "b*": -1, "C*": 4}, "sunlight_absorbed_by_an_opaque_piece_percent": 48, "daylight_through_a_10_nm_film_percent": 23, "width_of_hyperbolic_range_eV": 0.0, "absorption_of_a_small_sphere_in_water_um2_per_um3": {"400 to 700 nm": 14, "700 to 1350 nm": 6.4}, "mean_interband_ε2_from_800_to_2500_nm": 18}, "ground_state": {"method": "r²SCAN", "program": "dft", "energy_above_hull_meV_per_atom": 0, "magnetic_order": "none"}, "notes_on_the_results": {"notes": ["The free electrons' plasma energy is 4.20 eV (3.5 across c and 5.3 along c). The plasmon is given for light polarised along c, where the crystal conducts best. That polarisation's ε₁ first rises through zero at 1.96 eV, but with an ε₂ of 15 that is too damped to count as a plasmon. The lowest zero that is sharp, or has little loss, is the plasmon at 9.82 eV.", "Up to 8 eV, the mean ε₂ of the transitions between bands has a local peak of 20 at 2.3 eV. For light polarised along c, the ε₂ of the transitions between bands is already over 1 at 0.3 eV, the lowest energy that is looked at, so no onset is given. A clear window, in which it stays under 1 just above the plasmon, is looked for only where the plasmon lies under 5 eV.", "At 633 nm, depending on the polarisation, it reflects 45% across c and 49% along c, a contrast of 4 points.", "The absorption of a small sphere of it in water has no strong, clear peak between 0.5 and 5 eV, but rises to 54 μm² per μm³ by 5 eV. The sphere's plasmon needs ε₁ near −3.5 and a small ε₂.", "From 0.78 eV to 1.96 eV, ε₁ is negative for one polarisation and positive for another, and that is the widest of several such stretches. But to count as hyperbolic it has to be larger in size than ε₂ in both, and no such range is 0.05 eV wide. Within that stretch it comes nearest at 1.49 eV, where ε is 9.6 + 16i across c and −8.8 + 14i along c.", "The remaining notes are on the crystal's structure and ground state.", "Learned potentials relaxed some other structures of this formula and put them higher, and DFT didn't calculate them, so one may still be lower."]}, "run_times": {"this_property": ["r²SCAN single point with independent-particle optics (9 atoms, 432 k-points, 173 bands, k·p interpolation between the k-points): 2.2 min on 4 vCPUs (AMD EPYC)."]}}